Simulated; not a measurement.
{"material": "RhPb₂ on Ge(001)", "family": "metallic compounds on silicon and germanium", "design": {"semiconductor": "Ge", "face": "(001)", "contact": "RhPb2"}, "name": "RhPb₂ on Ge(001)", "semiconductor": "Ge", "semiconductor_face": "(001)", "contact": "RhPb2", "contact_structure": "relaxed from COD 1524519", "contact_space_group": "I4/mcm", "spin": "none, so any magnetic order is left out", "terminating_element": null, "segregated_element": null, "method": "Periodic cells of alternating semiconductor and contact, each with two interfaces and its own orientation of the contact, which takes the strain. The learned potential PET-MAD chose each cell's endings and arrangement. Our DFT code then relaxed all but the semiconductor's middle in r²SCAN (PAW, 480 eV). A barrier joins r²SCAN's Fermi level to the bulk's HSE06 band edges through the electrostatic potential in that middle, with spin–orbit coupling in the valence edge. It and the interface energy are means of the cell's two interfaces. The interface energy is against the bulk semiconductor and the strained contact, whose strain energy is the learned potential's, at the chemical potentials given, which are in the middle of any range that is left free, and against the pure element for any added atoms. That with no reservoir has each cell at the potentials that favour it least, of those that the two crystals allow. A relaxation has settled once its forces are under 0.12 eV/Å and the next step promises under 0.03 eV, or once they are under 0.35 eV/Å and two steps have gained under 0.03 eV.", "check_against_measurements": {"summary": "This method failed its comparison with measurements on such contacts. Against published barriers of 12 compound contacts on Si and Ge, half of them sputtered nitrides and most with one reading, it was 0.30 eV off (root mean square). The difference between two contacts was 0.36 eV off, which is worse than the 0.26 eV of predicting none, and had the right sign in only 7 of 18 pairs that differ by 0.2 eV or more. Three of the nitrides, including the worst miss, had an amorphous layer at the interface, which the calculation lacks, but it fails without them too. SiGe and interface energies are unchecked. So these values are this method's, and aren't known to be a real contact's.", "properties": {}}, "known_limit": "In the comparison with measurements, six of the seven contacts on Ge whose electron barriers were calculated under 0.35 eV measure 0.49 to 0.60 eV. So a low calculated electron barrier on Ge, or a high one for holes, is probably not a real contact's.", "notes": ["every interface is clean and at 0 K; the search lets the outer 3 to 4 Å of each crystal mix, which for a reactive metal can take up most or all of the contact, as that may be only 11 Å thick", "the search is short and can miss the lowest arrangement, and the barriers have no image lowering or band bending", "the k-mesh is shifted to leave out the zone's centre, so states at a band's very edge aren't sampled; a negative barrier means that the Fermi level lies in the band, and its size is rough", "VASP supplied the band edges' small steps from the k-mesh to the true extrema, and the spin–orbit shift"], "caution": "Some of these results are doubtful; see the notes after them.", "electron_barrier_eV": 0.63, "hole_barrier_eV": 0.03, "hse06_band_gap_eV": 0.65, "interface_energy_J_per_m2": 0.18, "interface_energy_with_no_reservoir_J_per_m2": 0.31, "values_are": "means over the cells", "cells_without_a_result": 0, "barrier_standard_error_eV": 0.1, "barrier_standard_error_is": "from the 0.14 eV by which such a contact's cells usually scatter", "chemical_potentials_against_the_elements_eV": {"Ge": 0.0, "Rh": -0.17, "Pb": -0.08}, "cells": [{"contact_face": "(110)", "contact_strains_percent": [-0.5, -3.5], "area_angstrom2": 80.5, "formula": "Ge88Pb36Rh26", "electron_barrier_eV": 0.69, "hole_barrier_eV": -0.03, "interface_energy_J_per_m2": 0.16, "k_mesh": [6, 2, 1], "largest_force_eV_per_angstrom": 0.111, "relaxation_settled": true, "thickest_mixed_layer_angstrom": 2.3, "contact_atoms": 62, "contact_atoms_over_3.6_angstrom_from_the_semiconductors": 33, "structure_from_the_learned_potential": {"lattice_angstrom": [[4.013, 4.013, 0.0], [-12.04, 8.027, 0.0], [-0.561, -0.806, 40.923]], "species": ["Pb", "Pb", "Pb", "Pb", "Pb", "Pb", "Pb", "Pb", "Pb", "Rh", "Rh", "Rh", "Rh", "Ge", "Ge", "Ge", "Ge", "Ge", "Rh", "Rh", "Ge", "Ge", "Ge", "Ge", "Ge", "Ge", "Ge", "Ge", "Ge", "Ge", "Ge", "Ge", "Ge", "Ge", "Ge", "Ge", "Ge", "Ge", "Ge", "Ge", "Ge", "Ge", "Ge", "Ge", "Ge", "Ge", "Ge", "Ge", "Ge", "Ge", "Ge", "Ge", "Ge", "Ge", "Ge", "Ge", "Ge", "Ge", "Ge", "Ge", "Ge", "Ge", "Ge", "Ge", "Ge", "Ge", "Ge", "Ge", "Ge", "Ge", "Ge", "Ge", "Ge", "Ge", "Ge", "Ge", "Ge", "Ge", "Ge", "Ge", "Ge", "Ge", "Ge", "Ge", "Ge", "Ge", "Ge", "Ge", "Ge", "Ge", "Ge", "Ge", "Ge", "Ge", "Ge", "Ge", "Rh", "Rh", "Ge", "Rh", "Ge", "Ge", "Ge", "Ge", "Rh", "Rh", "Ge", "Ge", "Rh", "Rh", "Rh", "Pb", "Pb", "Pb", "Pb", "Pb", "Pb", "Pb", "Pb", "Pb", "Pb", "Pb", "Pb", "Rh", "Rh", "Rh", "Rh", "Rh", "Rh", "Pb", "Pb", "Pb", "Pb", "Pb", "Pb", "Pb", "Pb", "Pb", "Pb", "Pb", "Pb", "Rh", "Rh", "Rh", "Rh", "Rh", "Rh", "Pb", "Pb", "Pb"], "cartesian_positions_angstrom": [[-3.922, 5.477, -14.662], [-8.53, 9.947, -14.58], [-9.435, 6.824, -14.492], [-1.752, 3.168, -14.51], [-3.069, 8.627, -14.457], [1.333, 4.156, -14.435], [-1.114, 6.478, -12.839], [0.597, 0.958, -12.677], [-6.05, 7.592, -12.551], [-4.594, 5.186, -11.99], [-8.522, 5.934, -11.94], [-7.629, 10.204, -11.911], [-0.033, 3.554, -11.876], [-2.524, 3.915, -11.387], [2.463, 3.602, -11.163], [-8.873, 8.279, -11.305], [-2.787, 8.43, -11.066], [-0.066, 5.505, -10.341], [-2.471, 6.101, -10.113], [-1.715, 1.98, -10.075], [-6.083, 9.957, -10.073], [0.725, 2.196, -9.749], [-4.941, 5.935, -9.672], [-10.055, 8.081, -8.739], [-2.068, 4.023, -8.613], [-5.934, 7.973, -8.589], [-1.995, 7.898, -8.474], [2.016, 4.149, -8.48], [-8.028, 8.024, -7.233], [-7.976, 11.976, -7.121], [-0.063, 4.044, -7.114], [-3.986, 3.978, -7.068], [-4.007, 8.109, -7.062], [0.003, 1.992, -5.714], [-8.033, 6.088, -5.678], [-8.011, 9.982, -5.702], [0.001, 6.01, -5.646], [-4.015, 6.038, -5.695], [-6.02, 10.033, -4.257], [-2.007, 6.02, -4.257], [-6.02, 6.02, -4.257], [2.007, 2.007, -4.257], [-2.007, 2.007, -4.257], [-10.033, 8.027, -2.838], [-2.007, 8.027, -2.838], [-6.02, 8.027, -2.838], [2.007, 4.013, -2.838], [-2.007, 4.013, -2.838], [-4.013, 8.027, -1.419], [0.0, 4.013, -1.419], [-4.013, 4.013, -1.419], [-8.027, 8.027, -1.419], [4.013, 4.013, -1.419], [-8.027, 6.02, 0.0], [0.0, 6.02, 0.0], [-4.013, 6.02, 0.0], [-8.027, 10.033, 0.0], [0.0, 2.007, 0.0], [-2.007, 6.02, 1.419], [2.007, 2.007, 1.419], [-2.007, 2.007, 1.419], [-6.02, 6.02, 1.419], [-6.02, 10.033, 1.419], [-2.007, 8.027, 2.838], [2.007, 4.013, 2.838], [-2.007, 4.013, 2.838], [-6.02, 8.027, 2.838], [-10.033, 8.027, 2.838], [0.0, 4.013, 4.257], [-8.027, 8.027, 4.257], [4.013, 4.013, 4.257], [-4.013, 4.013, 4.257], [-4.013, 8.027, 4.257], [-0.071, 6.011, 5.667], [-7.987, 10.043, 5.682], [0.004, 2.001, 5.674], [-4.012, 6.026, 5.717], [-8.013, 6.021, 5.683], [-2.065, 1.977, 7.016], [-10.003, 10.018, 7.079], [-5.979, 10.083, 7.134], [-6.033, 6.076, 7.15], [-2.025, 5.962, 7.197], [1.992, 4.013, 8.435], [-6.007, 4.039, 8.547], [-9.973, 8.079, 8.574], [-6.141, 8.115, 8.596], [-2.029, 3.846, 8.57], [-0.034, 0.107, 9.852], [-4.063, 8.179, 9.908], [0.076, 3.55, 9.932], [-4.046, 3.724, 10.095], [-8.076, 8.543, 10.182], [-7.967, 6.231, 11.327], [-0.575, 5.565, 11.316], [-5.244, 5.799, 11.528], [0.576, 1.704, 11.609], [-8.476, 10.595, 11.667], [-2.941, 7.012, 11.865], [-2.877, 4.602, 12.18], [-1.448, 2.665, 12.302], [-6.242, 10.729, 12.359], [1.572, 3.7, 12.685], [-9.42, 8.931, 13.157], [-6.811, 4.94, 13.283], [0.642, 5.86, 13.393], [-5.158, 8.742, 13.804], [-4.636, 3.952, 13.789], [-4.348, 6.446, 13.903], [-0.142, 3.01, 14.288], [-7.368, 9.613, 14.336], [-0.086, 0.273, 14.511], [-1.744, 5.296, 14.791], [-7.041, 6.923, 15.102], [-2.281, 2.423, 16.556], [-3.726, 7.742, 16.702], [-9.064, 9.205, 16.726], [-5.92, 10.073, 16.79], [-4.617, 4.62, 16.811], [0.841, 3.375, 16.824], [-0.097, 0.22, 18.203], [-6.774, 6.905, 18.307], [-1.466, 5.544, 18.195], [-0.759, 2.866, 19.143], [-7.439, 9.583, 19.181], [-6.151, 4.222, 19.276], [1.24, 4.89, 19.196], [-9.425, 7.568, 19.238], [-4.116, 6.2, 19.2], [-3.446, 3.529, 19.921], [1.927, 2.211, 19.978], [-4.79, 8.893, 20.006], [-1.164, 1.288, 21.533], [-7.866, 7.987, 21.614], [-2.53, 6.624, 21.564], [-0.361, 4.441, 21.515], [-7.022, 11.148, 21.578], [-5.71, 5.797, 21.604], [1.895, 2.2, 23.174], [-4.781, 8.892, 23.235], [-3.423, 3.531, 23.11], [1.238, 4.878, 23.789], [-9.449, 7.561, 23.98], [-4.104, 6.2, 23.916], [-0.761, 2.876, 24.007], [-7.457, 9.581, 24.007], [-6.127, 4.208, 23.97], [-1.407, 5.54, 24.796], [-0.139, 0.212, 24.883], [-6.789, 6.891, 25.01]]}, "structure_relaxed_in_r2scan": {"lattice_angstrom": [[4.013, 4.013, 0.0], [-12.04, 8.027, 0.0], [-0.537, -0.79, 40.817]], "species": ["Pb", "Pb", "Pb", "Pb", "Pb", "Pb", "Pb", "Pb", "Pb", "Rh", "Rh", "Rh", "Rh", "Ge", "Ge", "Ge", "Ge", "Ge", "Rh", "Rh", "Ge", "Ge", "Ge", "Ge", "Ge", "Ge", "Ge", "Ge", "Ge", "Ge", "Ge", "Ge", "Ge", "Ge", "Ge", "Ge", "Ge", "Ge", "Ge", "Ge", "Ge", "Ge", "Ge", "Ge", "Ge", "Ge", "Ge", "Ge", "Ge", "Ge", "Ge", "Ge", "Ge", "Ge", "Ge", "Ge", "Ge", "Ge", "Ge", "Ge", "Ge", "Ge", "Ge", "Ge", "Ge", "Ge", "Ge", "Ge", "Ge", "Ge", "Ge", "Ge", "Ge", "Ge", "Ge", "Ge", "Ge", "Ge", "Ge", "Ge", "Ge", "Ge", "Ge", "Ge", "Ge", "Ge", "Ge", "Ge", "Ge", "Ge", "Ge", "Ge", "Ge", "Ge", "Ge", "Ge", "Rh", "Rh", "Ge", "Rh", "Ge", "Ge", "Ge", "Ge", "Rh", "Rh", "Ge", "Ge", "Rh", "Rh", "Rh", "Pb", "Pb", "Pb", "Pb", "Pb", "Pb", "Pb", "Pb", "Pb", "Pb", "Pb", "Pb", "Rh", "Rh", "Rh", "Rh", "Rh", "Rh", "Pb", "Pb", "Pb", "Pb", "Pb", "Pb", "Pb", "Pb", "Pb", "Pb", "Pb", "Pb", "Rh", "Rh", "Rh", "Rh", "Rh", "Rh", "Pb", "Pb", "Pb"], "cartesian_positions_angstrom": [[-3.95, 5.523, -14.614], [-8.598, 9.915, -14.519], [-9.524, 6.743, -14.449], [-1.822, 3.191, -14.325], [-3.068, 8.638, -14.456], [1.313, 4.141, -14.256], [-1.172, 6.54, -12.822], [0.554, 0.946, -12.729], [-5.973, 7.529, -12.524], [-4.494, 5.169, -11.939], [-8.51, 5.888, -11.918], [-7.621, 10.261, -11.85], [0.043, 3.461, -11.743], [-2.465, 3.88, -11.337], [2.505, 3.574, -11.053], [-8.826, 8.256, -11.54], [-2.728, 8.456, -11.024], [-0.044, 5.525, -10.353], [-2.456, 6.095, -10.118], [-1.706, 1.947, -10.045], [-6.054, 9.998, -10.029], [0.752, 2.126, -9.677], [-4.936, 6.003, -9.672], [-10.116, 8.061, -8.66], [-2.057, 4.022, -8.596], [-5.941, 8.015, -8.568], [-2.02, 7.922, -8.491], [2.023, 4.114, -8.443], [-8.042, 8.042, -7.212], [-8.004, 11.971, -7.052], [-0.078, 4.028, -7.101], [-3.996, 3.987, -7.09], [-4.004, 8.114, -7.049], [-0.004, 1.994, -5.692], [-8.036, 6.09, -5.672], [-8.015, 9.977, -5.673], [-0.0, 6.018, -5.651], [-4.014, 6.039, -5.696], [-6.02, 10.033, -4.257], [-2.007, 6.02, -4.257], [-6.02, 6.02, -4.257], [2.007, 2.007, -4.257], [-2.007, 2.007, -4.257], [-10.033, 8.027, -2.838], [-2.007, 8.027, -2.838], [-6.02, 8.027, -2.838], [2.007, 4.013, -2.838], [-2.007, 4.013, -2.838], [-4.013, 8.027, -1.419], [0.0, 4.013, -1.419], [-4.013, 4.013, -1.419], [-8.027, 8.027, -1.419], [4.013, 4.013, -1.419], [-8.027, 6.02, 0.0], [0.0, 6.02, 0.0], [-4.013, 6.02, 0.0], [-8.027, 10.033, 0.0], [0.0, 2.007, 0.0], [-2.007, 6.02, 1.419], [2.007, 2.007, 1.419], [-2.007, 2.007, 1.419], [-6.02, 6.02, 1.419], [-6.02, 10.033, 1.419], [-2.007, 8.027, 2.838], [2.007, 4.013, 2.838], [-2.007, 4.013, 2.838], [-6.02, 8.027, 2.838], [-10.033, 8.027, 2.838], [0.0, 4.013, 4.257], [-8.027, 8.027, 4.257], [4.013, 4.013, 4.257], [-4.013, 4.013, 4.257], [-4.013, 8.027, 4.257], [-0.055, 6.014, 5.663], [-7.989, 10.04, 5.673], [0.004, 2.001, 5.661], [-4.024, 6.028, 5.72], [-8.016, 6.018, 5.67], [-2.046, 1.993, 7.016], [-10.008, 10.009, 7.054], [-5.978, 10.069, 7.117], [-6.054, 6.041, 7.149], [-2.013, 5.974, 7.178], [2.026, 4.007, 8.408], [-5.999, 4.017, 8.57], [-9.984, 8.075, 8.559], [-6.169, 8.088, 8.553], [-1.979, 3.889, 8.55], [-0.032, 0.046, 9.863], [-4.099, 8.101, 9.898], [0.115, 3.61, 9.91], [-3.959, 3.771, 10.106], [-8.081, 8.526, 10.163], [-8.004, 6.18, 11.243], [-0.512, 5.612, 11.303], [-5.011, 5.846, 11.486], [0.567, 1.745, 11.523], [-8.476, 10.576, 11.708], [-2.758, 7.026, 11.92], [-2.718, 4.563, 12.288], [-1.513, 2.5, 12.129], [-6.209, 10.665, 12.314], [1.527, 3.654, 12.775], [-9.406, 8.858, 13.148], [-6.708, 5.095, 13.113], [0.638, 5.886, 13.438], [-5.02, 8.802, 13.765], [-4.587, 4.038, 13.828], [-4.207, 6.494, 13.941], [-0.468, 3.214, 14.186], [-7.285, 9.555, 14.271], [-0.022, 0.341, 14.431], [-1.749, 5.509, 14.932], [-6.898, 6.899, 15.117], [-2.341, 2.452, 16.363], [-3.792, 7.755, 16.693], [-9.059, 9.189, 16.495], [-5.886, 10.143, 16.663], [-4.686, 4.604, 16.811], [0.796, 3.288, 16.661], [-0.11, 0.243, 18.114], [-6.814, 6.936, 18.269], [-1.511, 5.514, 18.123], [-0.65, 2.812, 19.131], [-7.519, 9.623, 18.897], [-6.273, 4.323, 19.298], [1.137, 5.049, 18.816], [-9.414, 7.521, 19.338], [-4.066, 6.156, 19.081], [-3.476, 3.533, 19.854], [1.964, 2.212, 19.867], [-4.883, 8.867, 19.973], [-1.183, 1.286, 21.393], [-7.892, 7.978, 21.622], [-2.538, 6.604, 21.491], [-0.332, 4.451, 21.355], [-7.049, 11.147, 21.55], [-5.731, 5.793, 21.563], [1.777, 2.176, 23.15], [-4.773, 8.872, 23.183], [-3.365, 3.553, 23.058], [1.225, 4.891, 23.581], [-9.355, 7.421, 24.018], [-4.19, 6.243, 23.802], [-0.789, 2.881, 24.176], [-7.616, 9.683, 23.84], [-6.029, 4.064, 23.901], [-1.346, 5.525, 24.736], [-0.214, 0.2, 24.838], [-6.759, 6.89, 24.966]]}}, {"contact_face": "(110)", "contact_strains_percent": [2.7, -6.6], "area_angstrom2": 80.5, "formula": "Ge83Pb36Rh26", "electron_barrier_eV": 0.57, "hole_barrier_eV": 0.09, "interface_energy_J_per_m2": 0.21, "k_mesh": [6, 2, 1], "largest_force_eV_per_angstrom": 0.062, "relaxation_settled": true, "thickest_mixed_layer_angstrom": 4.0, "contact_atoms": 62, "contact_atoms_over_3.6_angstrom_from_the_semiconductors": 31, "structure_from_the_learned_potential": {"lattice_angstrom": [[4.013, 4.013, 0.0], [-12.04, 8.027, 0.0], [-4.218, 4.075, 39.769]], "species": ["Pb", "Pb", "Pb", "Pb", "Pb", "Pb", "Pb", "Pb", "Pb", "Rh", "Ge", "Ge", "Ge", "Ge", "Rh", "Rh", "Rh", "Rh", "Rh", "Ge", "Rh", "Ge", "Ge", "Ge", "Ge", "Ge", "Ge", "Ge", "Ge", "Ge", "Ge", "Ge", "Ge", "Ge", "Ge", "Ge", "Ge", "Ge", "Ge", "Ge", "Ge", "Ge", "Ge", "Ge", "Ge", "Ge", "Ge", "Ge", "Ge", "Ge", "Ge", "Ge", "Ge", "Ge", "Ge", "Ge", "Ge", "Ge", "Ge", "Ge", "Ge", "Ge", "Ge", "Ge", "Ge", "Ge", "Ge", "Ge", "Ge", "Ge", "Ge", "Ge", "Ge", "Ge", "Ge", "Ge", "Ge", "Ge", "Ge", "Ge", "Ge", "Ge", "Ge", "Ge", "Ge", "Ge", "Ge", "Ge", "Ge", "Ge", "Rh", "Ge", "Ge", "Ge", "Ge", "Ge", "Rh", "Rh", "Ge", "Ge", "Pb", "Ge", "Rh", "Rh", "Rh", "Rh", "Pb", "Pb", "Ge", "Pb", "Pb", "Pb", "Pb", "Pb", "Pb", "Pb", "Pb", "Pb", "Rh", "Rh", "Rh", "Rh", "Rh", "Rh", "Pb", "Pb", "Pb", "Pb", "Pb", "Pb", "Pb", "Pb", "Pb", "Pb", "Pb", "Pb", "Rh", "Rh", "Rh", "Rh", "Rh", "Rh", "Pb", "Pb", "Pb"], "cartesian_positions_angstrom": [[-2.11, 6.772, -15.199], [-4.459, 9.006, -15.164], [-7.528, 8.126, -15.172], [-0.738, 1.458, -15.1], [2.366, 2.373, -15.145], [-3.021, 3.676, -15.026], [-5.85, 5.757, -13.386], [0.256, 4.378, -13.168], [-6.515, 10.971, -13.018], [-2.014, 5.886, -12.57], [-0.554, 1.278, -11.882], [-7.912, 8.44, -11.921], [-3.506, 4.217, -11.733], [-3.787, 7.192, -11.658], [1.688, 3.723, -10.974], [-1.288, 3.55, -10.882], [-6.051, 7.233, -10.988], [-5.828, 4.356, -10.948], [-10.262, 8.783, -10.938], [-7.826, 5.766, -10.495], [-6.171, 9.959, -10.259], [-1.123, 6.056, -10.234], [-8.528, 10.396, -10.307], [-2.707, 1.884, -9.892], [0.4, 2.227, -9.464], [-6.052, 8.093, -8.701], [-9.967, 7.786, -8.707], [-1.951, 4.325, -8.527], [-2.002, 7.915, -8.569], [2.008, 4.101, -8.382], [-4.059, 8.002, -7.193], [-8.003, 8.006, -7.18], [-4.014, 4.07, -7.148], [-11.921, 8.031, -7.137], [-0.032, 4.027, -6.996], [-0.003, 1.98, -5.654], [-8.022, 6.006, -5.726], [-8.033, 10.008, -5.714], [0.016, 6.085, -5.668], [-4.02, 6.051, -5.692], [-6.02, 10.033, -4.257], [-2.007, 6.02, -4.257], [-6.02, 6.02, -4.257], [2.007, 2.007, -4.257], [-2.007, 2.007, -4.257], [-10.033, 8.027, -2.838], [-2.007, 8.027, -2.838], [-6.02, 8.027, -2.838], [2.007, 4.013, -2.838], [-2.007, 4.013, -2.838], [-4.013, 8.027, -1.419], [0.0, 4.013, -1.419], [-4.013, 4.013, -1.419], [-8.027, 8.027, -1.419], [4.013, 4.013, -1.419], [-8.027, 6.02, 0.0], [0.0, 6.02, 0.0], [-4.013, 6.02, 0.0], [-8.027, 10.033, 0.0], [0.0, 2.007, 0.0], [-2.007, 6.02, 1.419], [2.007, 2.007, 1.419], [-2.007, 2.007, 1.419], [-6.02, 6.02, 1.419], [-6.02, 10.033, 1.419], [-2.007, 8.027, 2.838], [2.007, 4.013, 2.838], [-2.007, 4.013, 2.838], [-6.02, 8.027, 2.838], [-10.033, 8.027, 2.838], [0.0, 4.013, 4.257], [-8.027, 8.027, 4.257], [4.013, 4.013, 4.257], [-4.013, 4.013, 4.257], [-4.013, 8.027, 4.257], [0.016, 6.007, 5.666], [-8.021, 10.051, 5.684], [-0.041, 2.009, 5.729], [-3.998, 6.002, 5.69], [-8.014, 6.031, 5.687], [-6.013, 6.044, 7.093], [-6.015, 10.185, 7.099], [-1.962, 5.884, 7.1], [2.019, 2.15, 7.098], [-2.085, 1.95, 7.196], [-10.027, 8.211, 8.489], [-2.132, 7.904, 8.449], [-2.018, 3.931, 8.62], [1.913, 3.993, 8.734], [-5.959, 8.804, 9.1], [-5.938, 6.322, 9.472], [-8.077, 7.937, 9.989], [0.052, 0.42, 10.012], [-3.888, 7.44, 10.108], [-0.056, 2.988, 10.174], [-4.459, 4.344, 10.204], [-8.461, 5.714, 10.851], [-2.248, 3.981, 11.045], [-2.084, 6.34, 11.507], [-6.678, 10.055, 11.685], [1.493, 5.176, 11.811], [-6.241, 5.828, 11.925], [-11.902, 7.98, 12.4], [-7.609, 7.953, 12.442], [-4.761, 3.962, 12.667], [-0.139, 2.971, 12.698], [-9.686, 9.754, 12.759], [-4.644, 8.173, 13.121], [-2.387, 3.778, 13.503], [-1.814, 6.474, 14.921], [-6.382, 10.874, 14.949], [-0.585, 1.107, 14.918], [-4.87, 5.493, 15.079], [0.449, 4.23, 15.093], [-7.322, 7.731, 15.144], [-4.088, 8.656, 16.446], [-2.704, 3.315, 16.508], [-9.485, 9.948, 16.367], [-6.867, 9.305, 17.443], [-5.378, 3.952, 17.444], [-0.099, 2.592, 17.366], [-6.1, 6.633, 17.412], [-0.663, 5.317, 17.442], [-11.446, 7.978, 17.469], [-8.817, 7.299, 18.239], [-3.384, 5.997, 18.235], [1.953, 4.576, 18.232], [-5.596, 8.211, 19.782], [-0.216, 6.882, 19.827], [1.095, 1.502, 19.815], [-6.581, 5.073, 19.793], [-1.221, 3.73, 19.792], [-7.939, 10.408, 19.841], [-3.4, 5.978, 21.436], [1.929, 4.639, 21.42], [-8.744, 7.268, 21.437], [-6.036, 6.647, 22.109], [-0.746, 5.301, 22.116], [-11.434, 7.959, 22.196], [-5.448, 3.972, 22.205], [-0.103, 2.606, 22.189], [-6.783, 9.273, 22.252], [-4.085, 8.623, 23.197], [-2.771, 3.312, 23.186], [-9.446, 9.962, 23.126]]}, "structure_relaxed_in_r2scan": {"lattice_angstrom": [[4.013, 4.013, 0.0], [-12.04, 8.027, 0.0], [-4.219, 4.045, 39.57]], "species": ["Pb", "Pb", "Pb", "Pb", "Pb", "Pb", "Pb", "Pb", "Pb", "Rh", "Ge", "Ge", "Ge", "Ge", "Rh", "Rh", "Rh", "Rh", "Rh", "Ge", "Rh", "Ge", "Ge", "Ge", "Ge", "Ge", "Ge", "Ge", "Ge", "Ge", "Ge", "Ge", "Ge", "Ge", "Ge", "Ge", "Ge", "Ge", "Ge", "Ge", "Ge", "Ge", "Ge", "Ge", "Ge", "Ge", "Ge", "Ge", "Ge", "Ge", "Ge", "Ge", "Ge", "Ge", "Ge", "Ge", "Ge", "Ge", "Ge", "Ge", "Ge", "Ge", "Ge", "Ge", "Ge", "Ge", "Ge", "Ge", "Ge", "Ge", "Ge", "Ge", "Ge", "Ge", "Ge", "Ge", "Ge", "Ge", "Ge", "Ge", "Ge", "Ge", "Ge", "Ge", "Ge", "Ge", "Ge", "Ge", "Ge", "Ge", "Rh", "Ge", "Ge", "Ge", "Ge", "Ge", "Rh", "Rh", "Ge", "Ge", "Pb", "Ge", "Rh", "Rh", "Rh", "Rh", "Pb", "Pb", "Ge", "Pb", "Pb", "Pb", "Pb", "Pb", "Pb", "Pb", "Pb", "Pb", "Rh", "Rh", "Rh", "Rh", "Rh", "Rh", "Pb", "Pb", "Pb", "Pb", "Pb", "Pb", "Pb", "Pb", "Pb", "Pb", "Pb", "Pb", "Rh", "Rh", "Rh", "Rh", "Rh", "Rh", "Pb", "Pb", "Pb"], "cartesian_positions_angstrom": [[-2.117, 6.81, -15.102], [-4.463, 8.986, -15.016], [-7.491, 8.089, -15.032], [-0.738, 1.468, -14.925], [2.38, 2.366, -14.86], [-2.988, 3.706, -14.831], [-5.669, 5.737, -13.364], [0.255, 4.517, -13.117], [-6.504, 11.055, -13.093], [-2.141, 5.852, -12.494], [-0.516, 1.208, -11.832], [-7.813, 8.465, -11.899], [-3.551, 4.233, -11.564], [-3.825, 7.514, -12.022], [1.667, 3.719, -10.909], [-1.29, 3.495, -10.882], [-6.007, 7.219, -10.958], [-5.868, 4.338, -10.915], [-10.208, 8.761, -10.938], [-7.791, 5.773, -10.383], [-6.159, 9.962, -10.27], [-1.229, 6.043, -10.16], [-8.534, 10.392, -10.257], [-2.793, 1.89, -9.873], [0.376, 2.174, -9.457], [-6.062, 8.11, -8.687], [-9.984, 7.771, -8.694], [-1.932, 4.241, -8.522], [-2.022, 7.944, -8.534], [2.017, 4.164, -8.372], [-4.074, 8.003, -7.168], [-8.016, 8.01, -7.176], [-4.008, 4.049, -7.141], [-11.916, 8.019, -7.126], [-0.011, 3.995, -6.987], [0.002, 1.961, -5.643], [-8.029, 6.013, -5.714], [-8.031, 10.006, -5.7], [0.007, 6.057, -5.662], [-4.018, 6.039, -5.686], [-6.02, 10.033, -4.257], [-2.007, 6.02, -4.257], [-6.02, 6.02, -4.257], [2.007, 2.007, -4.257], [-2.007, 2.007, -4.257], [-10.033, 8.027, -2.838], [-2.007, 8.027, -2.838], [-6.02, 8.027, -2.838], [2.007, 4.013, -2.838], [-2.007, 4.013, -2.838], [-4.013, 8.027, -1.419], [0.0, 4.013, -1.419], [-4.013, 4.013, -1.419], [-8.027, 8.027, -1.419], [4.013, 4.013, -1.419], [-8.027, 6.02, 0.0], [0.0, 6.02, 0.0], [-4.013, 6.02, 0.0], [-8.027, 10.033, 0.0], [0.0, 2.007, 0.0], [-2.007, 6.02, 1.419], [2.007, 2.007, 1.419], [-2.007, 2.007, 1.419], [-6.02, 6.02, 1.419], [-6.02, 10.033, 1.419], [-2.007, 8.027, 2.838], [2.007, 4.013, 2.838], [-2.007, 4.013, 2.838], [-6.02, 8.027, 2.838], [-10.033, 8.027, 2.838], [0.0, 4.013, 4.257], [-8.027, 8.027, 4.257], [4.013, 4.013, 4.257], [-4.013, 4.013, 4.257], [-4.013, 8.027, 4.257], [0.018, 6.009, 5.653], [-8.017, 10.048, 5.681], [-0.028, 2.012, 5.72], [-4.011, 6.01, 5.695], [-8.02, 6.039, 5.678], [-6.03, 5.998, 7.098], [-6.006, 10.169, 7.094], [-1.96, 5.884, 7.084], [2.024, 2.122, 7.097], [-2.081, 1.928, 7.178], [-10.018, 8.181, 8.49], [-2.098, 7.896, 8.452], [-2.001, 3.92, 8.578], [1.917, 3.986, 8.723], [-5.92, 8.836, 9.131], [-5.91, 6.319, 9.484], [-8.032, 7.941, 9.981], [0.062, 0.437, 9.993], [-3.887, 7.444, 10.133], [-0.026, 2.986, 10.13], [-4.432, 4.409, 10.199], [-8.399, 5.724, 10.893], [-2.206, 3.992, 10.982], [-2.046, 6.32, 11.47], [-6.659, 10.02, 11.61], [1.488, 5.178, 11.866], [-6.154, 5.838, 11.961], [-11.862, 7.943, 12.374], [-7.561, 7.935, 12.463], [-4.693, 3.879, 12.614], [-0.164, 2.916, 12.636], [-9.686, 9.739, 12.722], [-4.638, 8.299, 13.227], [-2.356, 3.8, 13.504], [-1.84, 6.461, 14.885], [-6.409, 10.787, 14.875], [-0.583, 1.083, 14.912], [-4.909, 5.49, 15.034], [0.434, 4.208, 15.034], [-7.37, 7.665, 15.148], [-4.134, 8.632, 16.494], [-2.719, 3.29, 16.408], [-9.52, 9.909, 16.272], [-6.942, 9.326, 17.407], [-5.353, 3.944, 17.475], [-0.098, 2.587, 17.437], [-6.116, 6.621, 17.393], [-0.681, 5.305, 17.318], [-11.368, 7.982, 17.37], [-8.801, 7.316, 18.257], [-3.367, 5.963, 18.184], [1.976, 4.565, 18.165], [-5.603, 8.22, 19.749], [-0.203, 6.889, 19.803], [1.103, 1.519, 19.775], [-6.58, 5.065, 19.78], [-1.216, 3.748, 19.76], [-7.952, 10.414, 19.788], [-3.345, 5.948, 21.368], [1.932, 4.665, 21.309], [-8.721, 7.224, 21.434], [-5.937, 6.638, 22.076], [-0.648, 5.328, 22.147], [-11.413, 7.973, 22.122], [-5.541, 3.953, 22.224], [-0.213, 2.588, 22.157], [-6.863, 9.231, 22.163], [-4.129, 8.556, 23.176], [-2.826, 3.333, 23.14], [-9.485, 10.009, 22.997]]}}], "notes_on_the_results": {"notes": ["at hole barriers under 0.02 eV the Fermi level is inside r²SCAN's own valence band, whose holes may hold the barrier up", "in all of its cells the two crystals have mixed, so the interface isn't abrupt: the barrier there is that of the mixed layer found, and not of the contact's own crystal and face, and the interface energy includes the heat of that reaction, as far as this thin cell and short search let it go", "the search could add or remove atoms at the chemical potentials given, as if from a reservoir, and the interface energy includes what that gained; had the two crystals been their only source, with pure elements left over, the same cells would give 0.31 J/m², or less if those elements reacted in turn"]}, "run_times": ["structure search with the learned potential PET-MAD, 3 runs (137 to 150 atoms): 565 to 927 s each on 16 vCPUs (AMD EPYC).", "r²SCAN relaxation in our DFT code, 2 runs (145 to 150 atoms): 235 to 1,195 s each on 16 vCPUs (AMD EPYC, Intel Xeon).", "r²SCAN single point in our DFT code (150 atoms): 305 s on 60 vCPUs (AMD EPYC).", "r²SCAN single point in our DFT code (145 atoms): 96 s on 60 vCPUs (AMD EPYC)."]}